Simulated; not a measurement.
{"material": "amorphous La₇₈Ti₂₂ oxide", "family": "amorphous high-κ oxides", "design": {"base": "La", "second": "Ti", "second_percent": 22, "third": null, "third_percent": 0, "fourth": null, "fourth_percent": 0, "nitrogen": 0}, "nominal_atomic_percent": {"La": 29.89, "O": 61.69, "Ti": 8.43}, "method": "One cell of this glass, which learned potentials quenched from the melt and DFT then relaxed. One cell's values scatter about the glass's. Springs kept the hot anions from pairing. So fast a quench leaves more disorder than a real glass has, and the composition may really crystallise or unmix. VASP then calculated the cells in r²SCAN+rVV10 at one k-point, without spin. A cell counts as relaxed if no force is over 0.15 eV/Å. A learned potential proposes how the ions follow a strain or a field, and directions in which it slides are pinned. That can leave one cell's modulus a fifth too high. The moduli are Voigt's averages, an upper bound. Neighbours are counted within 1.32 times the cation's usual distance to its three nearest anions, and their means are over the cations. The mean bond length averages each kind of bond's median. The formation energy is from the elements' crystals and molecules, whose runs had their own cutoff and k-meshes, with no correction. The electrons' responses are plain r²SCAN's. The spectrum is of independent electrons on a finer mesh, with the empty bands raised by HSE06's shift. Tauc's line is fitted where α is 30,000 to 200,000 per cm, and no gap is given where it ends well below the cells' lowest transitions. The index is at 633 nm, from ε∞ in a finite field, with that spectrum's dispersion.", "check_against_measurements": {"summary": "Against measurements on dense films and bulk glasses of oxides and oxynitrides, this method's mean error, and its root-mean-square error in a change, were: density 1% low and 5% (45 cases); Young's modulus 18% low and 21% (29 cases); index 1% high and 3% (34 cases); dielectric constant κ 3% low and 37% (76 cases); Tauc gap 13% low and 23% (31 cases, and 1 with no value). Over amorphous materials of all sorts, they were 1% high and 2% for 50 bond lengths, and 1% high and 13% for 53 coordination numbers. No formation energy or thermal conductivity was compared.", "properties": {"density": {"bar": "met", "least_change_taken_as_resolved": "12%"}, "Young's modulus": {"bar": "missed, with an error in a change of 21% (23% among films), against a bar of 11% and 64% for predicting no change", "least_change_taken_as_resolved": "26%"}, "refractive index": {"bar": "missed, with an error in a change of 4.1% among films, against a bar of 3.5% and 19% for predicting no change", "least_change_taken_as_resolved": "7%"}, "dielectric constant κ": {"bar": "missed, with an error in a change of 37% (45% among films), against a bar of 15% and 90% for predicting no change", "least_change_taken_as_resolved": "57%"}, "Tauc gap": {"bar": "missed, with an error in a change of 23%, against a bar of 9% and 39% for predicting no change", "least_change_taken_as_resolved": "26%"}, "mean bond length": {"bar": "missed, with an error in a change of 2.7% among films, against a bar of 2% and 22% for predicting no change", "least_change_taken_as_resolved": "4%"}, "mean coordination number": {"bar": "missed, with an error in a change of 13% (15% among films), against a bar of 10% and 69% for predicting no change", "least_change_taken_as_resolved": "17%"}}}, "known_limit": "In the comparison with measurements, five of nine films with much La or Zr had a calculated κ of 1.6 to 1.8 times the measured one, though two of LaLuO₃ had a third too little. So a rise in κ that comes from adding either may not be real.", "atoms_in_the_cell": {"La": 30, "O": 61, "Ti": 8}, "density_g_per_cm3": 5.799, "youngs_modulus_gpa": 75.737, "mean_coordination": 6.368, "mean_bond_length_angstrom": 2.368, "formation_energy_ev_per_atom": -3.665, "static_dielectric_constant": 24.5, "refractive_index": 2.081, "tauc_gap_ev": 4.668, "bulk_modulus_gpa": 81.553, "shear_modulus_gpa": 28.15, "electronic_dielectric_constant": 4.186, "hse06_gap_between_levels_at_gamma_ev": 4.694, "failures": [], "structure_from_the_learned_potential": {"cubic_cell_side_angstrom": 11.673, "positions_angstrom": {"La": [[1.946, 1.716, 11.516], [9.738, 3.634, 4.413], [6.538, 0.697, 11.387], [0.571, 9.965, 6.361], [0.863, 5.849, 6.644], [3.911, 3.837, 5.493], [9.01, 3.579, 9.058], [3.172, 7.375, 3.976], [1.223, 10.41, 2.375], [4.708, 2.618, 8.998], [0.103, 10.123, 10.498], [0.239, 5.13, 10.648], [8.798, 9.908, 1.21], [7.028, 1.926, 3.049], [4.579, 4.695, 0.576], [6.615, 5.702, 3.966], [7.176, 9.379, 6.19], [5.403, 10.189, 3.047], [6.701, 5.783, 7.363], [3.338, 8.515, 0.149], [1.329, 4.404, 2.581], [3.802, 8.222, 7.539], [10.043, 1.852, 0.513], [0.41, 1.793, 8.218], [6.666, 8.787, 9.971], [9.099, 11.423, 8.719], [8.982, 5.565, 1.149], [3.916, 11.664, 5.883], [7.177, 1.717, 6.462], [9.887, 7.422, 4.601]], "O": [[8.668, 8.955, 8.434], [0.24, 2.623, 3.897], [2.923, 6.155, 1.847], [9.747, 10.326, 5.96], [5.494, 2.826, 11.182], [6.096, 8.024, 7.834], [11.275, 11.463, 3.854], [5.833, 7.799, 2.98], [11.613, 1.045, 10.419], [8.967, 3.244, 2.205], [4.233, 9.278, 9.72], [11.486, 10.872, 8.317], [5.869, 9.417, 0.803], [11.489, 4.131, 8.629], [5.042, 0.227, 9.575], [4.908, 5.985, 5.629], [2.369, 10.777, 10.998], [10.991, 5.448, 5.069], [10.882, 7.664, 9.928], [3.062, 3.128, 1.487], [2.231, 5.233, 4.657], [8.878, 5.727, 3.44], [4.84, 5.402, 8.905], [4.784, 1.988, 6.765], [8.058, 0.507, 1.491], [6.584, 5.608, 1.576], [7.18, 11.295, 7.477], [8.337, 10.072, 3.653], [9.803, 4.259, 11.119], [4.826, 9.432, 5.466], [6.844, 3.449, 8.104], [2.021, 0.877, 2.247], [4.981, 0.782, 1.918], [0.447, 3.235, 0.558], [10.042, 7.994, 2.074], [7.373, 3.694, 5.034], [2.071, 10.888, 4.552], [2.967, 1.85, 4.418], [2.641, 1.206, 9.202], [2.652, 4.151, 7.531], [2.692, 4.164, 10.47], [8.495, 1.624, 10.402], [5.097, 7.009, 11.514], [0.98, 0.938, 6.142], [8.793, 1.23, 4.621], [2.841, 10.437, 7.741], [2.143, 6.687, 8.872], [10.853, 10.901, 0.797], [7.866, 7.687, 0.321], [5.929, 0.369, 4.582], [10.898, 7.694, 6.937], [3.336, 9.299, 2.339], [7.985, 10.503, 10.696], [11.51, 5.806, 1.35], [4.961, 3.276, 3.242], [2.025, 7.9, 6.059], [8.785, 6.039, 8.517], [0.973, 8.557, 0.553], [0.75, 7.968, 3.4], [7.808, 7.145, 5.603], [9.589, 1.805, 7.631]], "Ti": [[3.74, 1.898, 2.655], [3.079, 5.167, 8.98], [3.429, 11.076, 9.424], [6.261, 7.511, 1.166], [0.074, 7.547, 1.784], [9.828, 7.564, 8.467], [1.137, 1.113, 4.369], [9.528, 11.247, 4.448]]}}, "structure_relaxed_by_dft": {"cubic_cell_side_angstrom": 11.653, "positions_angstrom": {"La": [[1.941, 1.718, 11.499], [9.697, 3.623, 4.397], [6.542, 0.694, 11.376], [0.555, 9.956, 6.316], [0.869, 5.831, 6.613], [3.936, 3.844, 5.487], [9.013, 3.565, 9.051], [3.174, 7.387, 3.989], [1.225, 10.397, 2.362], [4.716, 2.6, 9.0], [0.108, 10.093, 10.479], [0.246, 5.149, 10.627], [8.792, 9.877, 1.211], [6.997, 1.955, 3.024], [4.563, 4.683, 0.602], [6.608, 5.729, 3.954], [7.165, 9.352, 6.197], [5.423, 10.184, 3.033], [6.694, 5.758, 7.345], [3.36, 8.508, 0.18], [1.305, 4.373, 2.605], [3.794, 8.194, 7.541], [10.032, 1.854, 0.518], [0.44, 1.808, 8.199], [6.65, 8.812, 9.952], [9.113, 11.406, 8.693], [8.973, 5.572, 1.139], [3.909, 11.64, 5.884], [7.168, 1.717, 6.454], [9.884, 7.407, 4.58]], "O": [[8.667, 8.933, 8.434], [0.186, 2.578, 3.86], [2.889, 6.18, 1.827], [9.695, 10.326, 5.976], [5.459, 2.809, 11.191], [6.089, 7.995, 7.834], [11.25, 11.379, 3.896], [5.798, 7.778, 2.942], [11.561, 1.055, 10.37], [8.934, 3.247, 2.195], [4.205, 9.259, 9.712], [11.474, 10.812, 8.297], [5.884, 9.415, 0.79], [11.479, 4.145, 8.614], [5.032, 0.209, 9.584], [4.882, 6.017, 5.611], [2.356, 10.769, 10.998], [10.986, 5.406, 5.026], [10.87, 7.612, 9.907], [3.036, 3.13, 1.482], [2.242, 5.21, 4.644], [8.86, 5.729, 3.428], [4.808, 5.364, 8.833], [4.773, 1.983, 6.763], [8.024, 0.489, 1.525], [6.577, 5.601, 1.56], [7.163, 11.275, 7.489], [8.324, 10.006, 3.651], [9.802, 4.261, 11.1], [4.821, 9.417, 5.451], [6.845, 3.45, 8.101], [2.026, 0.884, 2.25], [4.971, 0.795, 1.898], [0.43, 3.208, 0.583], [10.057, 7.972, 2.043], [7.323, 3.72, 5.065], [2.084, 10.896, 4.537], [2.944, 1.896, 4.409], [2.638, 1.202, 9.196], [2.612, 4.102, 7.497], [2.693, 4.15, 10.46], [8.475, 1.635, 10.385], [5.097, 6.992, 11.468], [0.986, 0.944, 6.135], [8.765, 1.225, 4.604], [2.841, 10.423, 7.728], [2.119, 6.643, 8.855], [10.854, 10.881, 0.807], [7.868, 7.681, 0.298], [5.923, 0.388, 4.569], [10.865, 7.664, 6.9], [3.341, 9.311, 2.351], [8.024, 10.493, 10.687], [11.488, 5.776, 1.369], [4.948, 3.309, 3.207], [2.012, 7.893, 6.065], [8.753, 6.028, 8.503], [0.983, 8.519, 0.542], [0.74, 7.996, 3.422], [7.806, 7.136, 5.594], [9.58, 1.819, 7.59]], "Ti": [[3.728, 1.907, 2.649], [3.054, 5.123, 8.946], [3.411, 11.053, 9.419], [6.26, 7.485, 1.139], [0.112, 7.518, 1.794], [9.816, 7.535, 8.442], [1.14, 1.108, 4.36], [9.491, 11.216, 4.44]]}}, "run_times": ["melt and quench on the learned potential PET-MAD-S 1.6 (with VASP's single points, to correct its pressure), 6 runs (99 to 102 atoms): 6,264 to 10,330 s each on 4 vCPUs (AMD EPYC).", "r²SCAN+rVV10 relaxation in VASP, 6 runs (99 to 102 atoms): 1,203 to 5,625 s each on 16 vCPUs (AMD EPYC, Intel Xeon).", "r²SCAN response to a field in VASP, 4 runs (99 to 102 atoms): 4,053 to 7,219 s each on 16 vCPUs (AMD EPYC).", "r²SCAN+rVV10 force constants in VASP, 4 runs (99 to 102 atoms): 1,349 to 3,696 s each on 16 vCPUs (AMD EPYC, Intel Xeon).", "r²SCAN+rVV10 elastic constants in VASP, 6 runs (99 to 102 atoms): 2,446 to 6,605 s each on 16 vCPUs (AMD EPYC, Intel Xeon).", "HSE06 levels in VASP, 4 runs (99 to 102 atoms): 464 to 737 s each on 16 vCPUs (AMD EPYC, Intel Xeon).", "r²SCAN optical spectrum in VASP, 4 runs (99 to 102 atoms): 1,799 to 2,475 s each on 16 vCPUs (AMD EPYC)."]}